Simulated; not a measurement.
{"formula": "SrLa2Pd", "space_group": "Cmcm", "property": "plasma frequency and Fermi velocity", "method": {"name": "r²SCAN", "program": "The DFT code and BoltzTraP2 26.3.1", "known_error": "In our tests on 28 metals, its plasma frequencies missed the measured ones by 13% in the median and were mostly too high, most of all in the magnets Fe and FeSn, at 1.7 and 2.6 times the measured."}, "notes": ["BoltzTraP2 interpolated the bands from 918 irreducible k-points. The sums over the Fermi surface are at 300 K, without spin–orbit coupling. The plasma frequency is Drude's, unscreened. All electrons are taken to have one mean free path λ, which isn't calculated. Correlations that make electrons heavier are left out.", "These are the figures of the magnetic order that is given, and can change much with that order.", "The remaining notes are on the crystal's structure and ground state.", "r²SCAN can give a metal moments that are too large, or that the real one lacks, and can choose the wrong order."], "values": {"plasma_frequency_eV": 2.16, "rms_fermi_velocity_1e5_m_per_s": 2.61, "resistivity_times_mean_free_path_1e-16_ohm_m2": 30.2, "lowest_plasma_frequency_eV": 1.82, "highest_plasma_frequency_eV": 2.5, "resistivity_times_mean_free_path_along_best_axis_1e-16_ohm_m2": 23.5, "resistivity_times_mean_free_path_along_worst_axis_1e-16_ohm_m2": 42.5, "spin_polarisation_of_current_percent": 12}, "structure": {"cell": {"a": 4.104, "b": 13.144, "c": 10.413}, "sites": [["Sr", "4c", 0, 0.0771, 0.25], ["La", "8f", 0, 0.3522, 0.068], ["Pd", "4c", 0, 0.7758, 0.25]], "relaxed_in": "r²SCAN", "starting_structure": "a calculated one from the Alexandria database"}, "ground_state": {"method": "r²SCAN", "program": "dft", "energy_above_hull_meV_per_atom": 89, "magnetic_order": "ferromagnetic", "kind_of_order_is_decided_in_this_method": false}, "notes_on_the_results": {"notes": ["The plasma frequency is 2.50 eV along a, 2.09 along c and 1.82 along b, with a root mean square of 2.16.", "The resistivity times λ is 23.5 × 10⁻¹⁶ Ω m² along a, 30.1 along c and 42.5 along b, with a harmonic mean of 30.2.", "The mean plasma frequency is 1.61 eV for the majority spin and 1.43 eV for the minority spin, which add in squares. In these sums the two spins have 0.30 and 0.62 states per eV and atom, with root-mean-square velocities of 3.40 and 2.11 × 10⁵ m/s. With one relaxation time, the current's spin polarisation is 12%, in favour of the majority spin."]}, "run_times": {"this_property": ["r²SCAN single point with band energies, 8 runs (8 atoms, 324 k-points, spin-polarised): from 41 s (bands at 320 k-points) to 2.9 min (bands at 459 k-points) on 16 vCPUs, summing to 12 min.", "BoltzTraP2, band interpolation and Boltzmann transport, 4 runs (8 atoms, 16 bands): from 3 s (144 irreducible k-points) to 8 s (918 irreducible k-points) on 4 vCPUs, summing to 19 s.", "Together these used 3.1 vCPU-hours."]}}